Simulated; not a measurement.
{"formula": "FeCo4", "space_group": "C2/m", "property": "plasma frequency and Fermi velocity", "method": {"name": "r²SCAN", "program": "The DFT code and BoltzTraP2 26.3.1", "known_error": "In our tests on 28 metals, its plasma frequencies missed the measured ones by 13% in the median and were mostly too high, most of all in the magnets Fe and FeSn, at 1.7 and 2.6 times the measured."}, "notes": ["BoltzTraP2 interpolated the bands from 2620 irreducible k-points. The sums over the Fermi surface are at 300 K, without spin–orbit coupling. The plasma frequency is Drude's, unscreened. All electrons are taken to have one mean free path λ, which isn't calculated. Correlations that make electrons heavier are left out.", "These are the figures of the magnetic order that is given, and can change much with that order.", "The remaining notes are on the crystal's structure and ground state.", "r²SCAN puts the magnetic metals Cr, Fe and Co too low in energy beside many of their compounds, so one that has been made can seem unstable, most of all where that element is among its competing phases.", "r²SCAN can give a metal moments that are too large, or that the real one lacks, and can choose the wrong order."], "values": {"plasma_frequency_eV": 7.46, "rms_fermi_velocity_1e5_m_per_s": 5.52, "resistivity_times_mean_free_path_1e-16_ohm_m2": 6.48, "lowest_plasma_frequency_eV": 7.2, "highest_plasma_frequency_eV": 7.87, "resistivity_times_mean_free_path_along_best_axis_1e-16_ohm_m2": 5.56, "resistivity_times_mean_free_path_along_worst_axis_1e-16_ohm_m2": 7.38, "spin_polarisation_of_current_percent": 57}, "structure": {"cell": {"a": 11.601, "b": 3.975, "c": 2.437, "beta": 98.12}, "sites": [["Fe", "2a", 0, 0, 0], ["Co", "4i", 0.2007, 0, 0.8078], ["Co", "4i", 0.4, 0, 0.6041]], "relaxed_in": "r²SCAN", "starting_structure": "a calculated one from the Alexandria database"}, "ground_state": {"method": "r²SCAN", "program": "dft", "energy_above_hull_meV_per_atom": 24, "magnetic_order": "ferromagnetic"}, "notes_on_the_results": {"notes": ["The plasma frequency is 7.87 eV at 7° from c, 7.28 at 7° from the normal to the bc plane and 7.20 along b, with a root mean square of 7.46.", "The resistivity times λ is 5.56 × 10⁻¹⁶ Ω m² at 11° from c, 6.78 at 11° from the normal to the bc plane and 7.38 along b, with a harmonic mean of 6.48.", "The mean plasma frequency is 6.61 eV for the majority spin and 3.45 eV for the minority spin, which add in squares. In these sums the two spins have 0.13 and 0.65 states per eV and atom, with root-mean-square velocities of 11.9 and 2.79 × 10⁵ m/s. With one relaxation time, the current's spin polarisation is 57%, in favour of the majority spin."]}, "run_times": {"this_property": ["r²SCAN single point with band energies, 9 runs (5 atoms, 1,620 k-points, spin-polarised): from 12 s (bands at 655 k-points) to 20 s (bands at 320 k-points) on 16 vCPUs, summing to 2.6 min.", "BoltzTraP2, band interpolation and Boltzmann transport, 3 runs (5 atoms, 12 bands): from 27 s (350 irreducible k-points) to 57 s (2,620 irreducible k-points) on 4 vCPUs (Intel Xeon), summing to 1.9 min.", "Together these used 49 vCPU-minutes."]}}